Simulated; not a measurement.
{"formula": "K2AgIrCl6", "space_group": "R-3", "property": "orbital make-up of the electronic states", "method": {"name": "r²SCAN+rVV10, with Löwdin's projections of the states", "program": "our DFT code", "known_error": "In our tests on 61 crystals, our DFT code and VASP agreed within 0.05 eV on a centre and 1 point on a share nine times in ten, but another choice of orbitals often changes a share by 10 to 60% of itself, and typically moves a centre by 0.1 eV, or by 0.3 for an early metal's d and 0.7 for a metal's p."}, "notes": ["Our DFT code projects the states on free atoms' orbitals, made orthogonal by Löwdin's method, and our own script averages over energy, so counts and shares are approximate.", "A shell's centre is the mean energy of the middle 80% of its filled states, over all its element's atoms, and its marks are the means around their 10% and 90% points. Its count includes its share of the bonds, so a formally empty shell has one too.", "Energies are from the valence-band top, and states are counted down to −12 eV, or −17 for K 3p and Cl 3p. A shell may have gaps between its marks, so its centre is a mean and needn't be a level. Weight in a distant band can pull a mark far out, and the centre too.", "The shares of the highest filled and the lowest empty state are means over any states that are degenerate with them. Those within 0.3 eV can differ, since a flatter band nearby can outweigh that state.", "The rest of the states lies in shells that aren't named, such as most elements' outer s, or in no orbital, as between the atoms. Most metals' empty p shells aren't projected on, so their neighbours' counts and shares take in part of that weight.", "These states are calculated without spin–orbit coupling, which would split Ir 5d.", "The remaining notes are on the crystal's structure and ground state.", "r²SCAN+rVV10 puts Cu's and Ag's filled d levels too high, so such a compound's gap is typically 1 to 2 eV too narrow, and can close.", "With spin–orbit coupling a gap in r²SCAN+rVV10 is usually too narrow, so it needn't be nearer the real one than the gap without."], "values": {"filled_shells": {"K 3p": {"electrons_per_atom": 6.0, "centre_eV": -12.72, "lower_mark_eV": -12.8, "upper_mark_eV": -12.7}, "Ag 4d": {"electrons_per_atom": 9.9, "centre_eV": -2.7, "lower_mark_eV": -4.4, "upper_mark_eV": -1.3}, "Ir 5d": {"electrons_per_atom": 7.4, "centre_eV": -2.09, "lower_mark_eV": -5.3, "upper_mark_eV": -0.2}, "Cl 3p": {"electrons_per_atom": 5.5, "centre_eV": -3.16, "lower_mark_eV": -5.2, "upper_mark_eV": -1.3}}, "shares_within_0.3_eV_of_the_valence_band_top_percent": {"Ir 5d": 63, "Cl 3p": 33, "Ag 4d": 2, "the rest": 2}, "shares_within_0.3_eV_of_the_conduction_band_bottom_percent": {"Ir 5d": 48, "Cl 3p": 23, "Ag 4d": 1, "the rest": 29}, "shares_of_the_highest_filled_state_percent": {"Ir 5d": 62, "Cl 3p": 36, "Ag 4d": 1, "the rest": 1}, "shares_of_the_lowest_empty_state_percent": {"Ir 5d": 48, "Cl 3p": 20, "the rest": 32}}, "structure": {"cell": {"a": 7.136, "c": 16.347}, "sites": [["K", "6c", 0, 0, 0.2496], ["Ag", "3a", 0, 0, 0], ["Ir", "3b", 0, 0, 0.5], ["Cl", "18f", 0.0279, 0.4472, 0.2485]], "relaxed_in": "r²SCAN+rVV10", "starting_structure": "a calculated one from the Alexandria database"}, "ground_state": {"method": "r²SCAN+rVV10", "program": "our DFT code", "energy_above_hull_meV_per_atom": 13, "magnetic_order": "none"}, "notes_on_the_results": {"notes": ["The highest energy at which K 3p holds most of the states is −12.63 eV, and the next band begins 6.15 eV above that."]}, "run_times": {"this_property": ["Our DFT code, r²SCAN+rVV10 single point with density of states (10 atoms, 5×5×5 k-mesh, 10×10×10 k-mesh for the density of states): 32 s on 16 vCPUs (Intel Xeon)."]}}